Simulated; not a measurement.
{"formula": "NaLiB4O7", "space_group": "Fdd2", "property": "relaxed structure and formation energy", "method": {"name": "r²SCAN", "program": "dft", "known_error": "On oxides and halides in our tests, it missed measured formation enthalpies by 0.07 eV per atom and volumes by 1% on average. Its competing phases and elements may have used one too. Put on one zero, their energies agreed within 0.13 meV per atom in nine of ten, but about one magnetic run in fifty ended in another state."}, "notes": ["A learned potential took the relaxation's first steps, and DFT finished it. No distortion of lower symmetry was looked for, except any that an order of spins or orbitals brings, so the crystal may be unstable against one.", "The hull is built from a list of measured and predicted phases of these elements, in the same method. Most of those were relaxed by a learned potential and then loosely by DFT, which in a few left the potential's cell as it was.", "A label such as B1 counts that element's sites, in the structure's order.", "The formation energy is relative to bcc Na, bcc Li, α-rhombohedral B and O₂ molecules.", "Our list of phases has no other structure of this formula, so none was compared.", "The gap in r²SCAN is typically 20 to 30% too narrow, by our tests."], "structure": {"cell": {"a": 13.223, "b": 14.228, "c": 10.164}, "sites": [["Na", "16b", 0.098, 0.2397, 0], ["Li", "16b", 0.0021, 0.3688, 0.753], ["B", "16b", 0.0349, 0.4235, 0.4691], ["B", "16b", 0.0445, 0.1204, 0.5681], ["B", "16b", 0.0873, 0.4741, 0.9506], ["B", "16b", 0.1226, 0.2939, 0.3366], ["O", "8a", 0, 0, 0.3668], ["O", "8a", 0, 0, 0.8852], ["O", "16b", 0.0394, 0.095, 0.0755], ["O", "16b", 0.0438, 0.3343, 0.3998], ["O", "16b", 0.0553, 0.3941, 0.0369], ["O", "16b", 0.0716, 0.2012, 0.6288], ["O", "16b", 0.1168, 0.0549, 0.5364], ["O", "16b", 0.1179, 0.2046, 0.2847]], "relaxed_in": "r²SCAN", "before_relaxation": {"source": "a calculated one from the Materials Project", "space_group": "Fdd2", "cell": {"a": 13.438, "b": 14.284, "c": 10.455}, "sites": [["Na", "16b", 0.1012, 0.2398, 0], ["Li", "16b", 0.0024, 0.3647, 0.7544], ["B", "16b", 0.0355, 0.4235, 0.4747], ["B", "16b", 0.0459, 0.12, 0.5713], ["B", "16b", 0.0856, 0.4726, 0.9544], ["B", "16b", 0.1244, 0.2951, 0.3416], ["O", "8a", 0, 0, 0.3723], ["O", "8a", 0, 0, 0.8925], ["O", "16b", 0.039, 0.0972, 0.0781], ["O", "16b", 0.0468, 0.3344, 0.4062], ["O", "16b", 0.053, 0.3924, 0.0392], ["O", "16b", 0.074, 0.1988, 0.635], ["O", "16b", 0.1162, 0.053, 0.5394], ["O", "16b", 0.1193, 0.2057, 0.2906]]}}, "values": {"formation_energy_eV_per_atom": -2.573, "energy_above_hull_meV_per_atom": 0, "cohesive_energy_eV_per_atom": 6.21, "band_gap_eV": 6.68, "gap_is_direct": true, "least_direct_gap_eV": 6.68, "density_g_per_cm3": 2.57, "volume_Å3_per_atom": 9.19, "magnetic_order": "none", "dimensions_of_bonding": 3, "is_polar": true, "nearest_neighbours_Å": {"B–O": 1.35, "Li–O": 1.93, "Na–O": 2.3}, "neighbours": {"Na": "8 O at 2.30 to 2.95 Å [1 more O at 3.04 Å]", "Li": "4 O at 1.93 to 2.20 Å [LiO₄ tetrahedron, uneven bonds, angles 94 to 122°]", "B1 and B3": "4 O at 1.45 to 1.51 Å", "B2 and B4": "3 O at 1.35 to 1.38 Å", "O1": "2 B at 1.48 Å (110° apart) and 2 Li at 2.20 Å", "O2": "2 B at 1.46 Å (108° apart) and 2 Na at 2.44 Å", "O3 and O7": "2 B at 1.37 to 1.49 Å (118 to 122° apart), 1 Li at 1.95 to 1.99 Å and 1 Na at 2.33 to 2.41 Å", "O4": "2 B at 1.35 and 1.46 Å (131° apart) and 1 Na at 2.38 Å", "O5": "2 B at 1.37 and 1.50 Å (121° apart) and 2 Na at 2.30 and 2.86 Å", "O6": "2 B at 1.35 and 1.45 Å (130° apart) and 1 Na at 2.73 Å", "O8": "2 B at 1.38 and 1.51 Å (114° apart), 1 Li at 1.93 Å and 1 Na at 2.95 Å"}, "shortest_distances_of_other_pairs_Å": {"Na–B": 2.83, "Na–Li": 3.28, "Li–Li": 3.73}, "lowest_mixture_of_other_formulas": [{"formula": "Na3B7O12", "space_group": "P-1", "share_of_atoms": 0.564, "formation_energy_eV_per_atom": -2.548, "structure_is_from": "the Materials Project"}, {"formula": "Li3B7O12", "space_group": "P-1", "share_of_atoms": 0.282, "formation_energy_eV_per_atom": -2.594, "structure_is_from": "the Materials Project"}, {"formula": "LiBO2", "space_group": "I-42d", "share_of_atoms": 0.154, "formation_energy_eV_per_atom": -2.562, "structure_is_from": "the Materials Project"}], "energy_above_that_mixture_meV_per_atom": -10}, "measured": ["Measured: density 2.563 g/cm³ (calculated from X-ray cell, X-ray diffraction)."], "notes_on_the_results": {"notes": ["Through its 8 O, Na shares edges with 1 Li and 4 B, and corners with 3 Na, 1 Li and 8 B. Through its 4 O, Li shares an edge with 1 Na, and corners with 1 Na, 1 Li (Li–O–Li 116°) and 8 B. Through its 3 to 4 O, each B shares edges with 0 to 2 Na, and corners with 1 to 3 Na, 1 to 3 Li and 3 to 4 B (B–O–B 108 to 131°).", "The relaxed crystal is itself among the listed phases, one from the Materials Project, and the Materials Project or the COD lists a sample in its space group.", "No moments survive from a start with parallel spins.", "The band gap is direct, at Γ."]}, "run_times": {"relaxation_and_ground_state": ["The learned potential PET-MAD, first guess at the structure, which DFT may not use (52 atoms): 23 s on 4 vCPUs (AMD EPYC).", "r²SCAN single point, 2 runs (52 atoms): 13 s (105 k-points) and 32 s (3×3×3 k-mesh, spin-polarised) on 16 vCPUs.", "r²SCAN relaxation (52 atoms, 3×3×3 k-mesh, 6 steps): 22 s on 16 vCPUs (AMD EPYC).", "r²SCAN single point with band energies, 2 runs (52 atoms, 3×3×3 k-mesh): 12 s (bands at 4 k-points) and 35 s (bands at 50 k-points) on 16 vCPUs (AMD EPYC).", "Together these used 32 vCPU-minutes."]}}